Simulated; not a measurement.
{"formula": "K2SnCl6", "space_group": "P4/mnc", "property": "Mössbauer parameters", "of": {"nucleus": "119Sn"}, "method": {"name": "r²SCAN+rVV10", "program": "dft", "known_error": "In our tests its isomer shifts missed 27 measured ones by 0.12 mm/s on average, and its splittings were typically a quarter off, and too large for tin(II)."}, "notes": ["The parameters are for atoms at rest. Velocities are for the γ ray of 23.87 keV. The splitting has the sign of eQVzz, for the excited level's tabulated quadrupole moment Q of −132 mb (Stone, IAEA, INDC(NDS)-0833, 2021).", "The isomer shift is against CaSnO₃ or SnO₂, from the density at the nucleus by a straight line that is fitted to the measured shifts of 27 sites. How well it ranks similar crystals hasn't been tested.", "Spin–orbit coupling is left out, which can move the gradients at and beside Sn. In our tests it moved some heavy elements' by next to nothing, and Bi's in Bi₂Se₃ by over half.", "The remaining notes are on the crystal's structure and ground state.", "The gap of a halide in r²SCAN+rVV10 is typically 25 to 35% too narrow, by our tests."], "values": {"sites": {"Sn": {"isomer_shift_mm_per_s": 0.66, "quadrupole_splitting_mm_per_s": -0.13, "Vzz_1e21_V_per_m2": 1.61, "asymmetry": 0, "Vzz_axis": "along c (towards a neighbouring Cl)"}}}, "structure": {"cell": {"a": 6.876, "c": 10.22}, "sites": [["K", "4d", 0, 0.5, 0.25], ["Sn", "2a", 0, 0, 0], ["Cl", "4e", 0, 0, 0.24], ["Cl", "8h", 0.2028, 0.2907, 0]], "relaxed_in": "r²SCAN+rVV10", "starting_structure": "a measured one from the Crystallography Open Database"}, "ground_state": {"method": "r²SCAN+rVV10", "program": "dft", "energy_above_hull_meV_per_atom": 0, "magnetic_order": "none"}, "notes_on_the_results": {"notes": ["By Löwdin's projections, Sn's valence shell holds 1.04 s and 1.81 p electrons, of which the p orbital along the axis of Vzz holds 0.60 electrons, and the two across it 0.60 each on average. These counts move charge from anions to cations, so they compare only between sites with like neighbours, and to about 0.03 electron. In our tests an imbalance of under 0.2 electron followed the gradient poorly. In a few test crystals an s electron was worth about +3.6 mm/s of shift, and a p electron −0.4."]}, "run_times": {"this_property": ["r²SCAN+rVV10 single point with electric field gradients (18 atoms, 96 k-points): 27 s on 4 vCPUs (AMD EPYC).", "r²SCAN+rVV10 single point (18 atoms, 96 k-points): 41 s on 4 vCPUs (AMD EPYC).", "Together these used 4.5 vCPU-minutes."]}}